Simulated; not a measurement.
{"formula": "Al4Sb3As", "space_group": "P-43m", "property": "a dopant's or impurity's charge states, levels and formation energy", "of": {"defect": "Cl on Sb's site"}, "series": ["Guests on Sb's site in Al4Sb3As (P-43m)", "Cl on Sb's site in different crystals"], "results": {"r²SCAN+rVV10": {"method": {"name": "r²SCAN+rVV10 supercell at one k-point, searched from several starting structures in PBEsol, corrected for its size, and set against HSE06's band edges, with the energies of the states that are stable or nearly so from a larger supercell of 96 atoms at four k-points", "program": "VASP 6.6.1 for the supercells and the alignment of the band edges, and our DFT code for the host's permittivities, gap in HSE06 and competing phases, with our own scripts for the search, the relaxations and the size correction", "known_error": "As it's run here, against 16 measured levels of s and p elements on a site (12 in Si or Ge), this method was 0.09 eV off on average, or 7% of the gap (34% at worst), where guessing mid-gap is 31% off. That passed our mark. It gave no value for 2 more. The tests of the method as it's run here weren't blind: the calculation, and our rules for which values count, were refined after results on those cases had been seen, though nothing was fitted to them. Formation energies were checked only for 8 interstitial 3d metals in Si, and were 0.43 eV (16%) from measured ones on average, and mostly too low.", "formation_energies": "They are VASP's, all raised by 0.01 eV, which is our DFT code's difference from it on single points at a charge of 0, each with its own elements. That is because VASP's PAW files here are lighter."}, "values": {"host_band_gap_in_HSE06_eV": 1.42, "stable_charges": [2, 0], "transition_levels": [{"charges": "+2/0", "above_valence_band_eV": 0.69, "below_conduction_band_eV": 0.73}], "formation_energy_with_fermi_level_at_valence_band_top_eV": {"+2": 1.01, "+1": 1.91, "0": 2.4, "-1": 4.24, "-2": 6.01}, "formation_energy_with_fermi_level_in_mid_gap_eV": 2.4, "growth_for_these_energies": {"favours_the_defect": "most", "chemical_potentials_from_elements_at_0_K_eV": {"Cl": -2.47, "Sb": -0.48}, "in_equilibrium_with": ["the phases into which the crystal would decompose, in its place", "elemental Al", "solid AlSb from the Materials Project", "solid AlCl₃ from the Materials Project"]}, "capture_of_a_carrier": {"check_of_the_relaxation_energy": {"method": "r²SCAN+rVV10 in VASP, on its own structures, corrected for each cell's size", "in_the_first_supercell_at_one_k_point_eV": 0.57, "in_96_atoms_with_four_k_points_eV": 0.58}, "charge_before": 1, "captures": "hole", "zero_phonon_line_eV": 0.9, "relaxation_energy_eV": 0.57, "mean_phonon_energy_meV": 21, "huang_rhys_factor": 26.7, "classical_barrier_to_nonradiative_capture_eV": 0.05, "emission_peak_if_radiative_eV": null, "emission_width_at_300_K_eV": null}}, "bader_charges": {"method": "Bader's partition of r²SCAN+rVV10's density in our DFT code, on VASP's structures and spins, in units of e. They are usually much smaller than formal charges.", "by_the_cell's_charge": {"+2": {"guest": -0.92, "atom_that_it_replaces": -1.87, "nearest_neighbours": [{"element": "Al", "count": 2, "mean_charge": 1.99, "in_the_perfect_crystal": 1.91}]}, "0": {"guest": -0.96, "atom_that_it_replaces": -1.87, "nearest_neighbours": [{"element": "Al", "count": 2, "mean_charge": 2.0, "in_the_perfect_crystal": 1.91}]}}}, "second_code": {"method": "Our DFT code repeated the stable states in r²SCAN+rVV10 as single points on VASP's structures and spins, with its own PAW files and its own energies of the elements. It then searched each for a lower electronic state, with the spin free and the atoms held. The structures, the band edges, any change in a larger supercell and any hydrogen-like estimate are taken from the first calculation, so those aren't checked.", "levels_above_valence_band": {"(+2/0)": {"VASP_eV": 0.69, "dft_eV": 0.73, "difference_as_percent_of_the_gap": 2.3}}, "formation_energy_from_the_elements_in_mid_gap": {"VASP_eV": 0.4, "dft_eV": 0.41, "difference_as_percent": 3.0}, "search_by_charge": {"+2": "It found no state more than 0.05 eV lower.", "0": "It found no state more than 0.05 eV lower."}}, "g0w0": {"method": "Our DFT code ran G₀W₀ from r²SCAN, without spin–orbit coupling, on the host's own cell, with a k-mesh of 4×4×4, and on the defect's closed shells, with the supercell's 48 sites and one k-point. A closed shell's quasiparticle gives the level with the atoms held, and our own code corrects that for the cell's size, taking its charge as a point. VASP's energy of the relaxation that follows is added where an electron leaves, and subtracted where one arrives. A level that takes several electrons at once is the mean of its steps. These levels weren't converged in the cell's size or checked against measurements, and a d or f level can depend strongly on the functional from which G₀W₀ starts.", "host's_gap_eV": 1.66, "levels": {"(+2/0)": {"r²SCAN+rVV10's_level_as_percent_of_HSE06's_gap": 49, "G₀W₀'s_level_above_its_valence_band_eV": 0.74, "as_percent_of_its_gap": 44, "steps": [{"from_charge": 2, "to_charge": 1, "G₀W₀'s_level_with_the_atoms_held_eV": 1.28, "r²SCAN+rVV10's_relaxation_energy_eV": 0.2, "change_in_a_larger_supercell_eV": -0.02}, {"from_charge": 0, "to_charge": 1, "G₀W₀'s_level_with_the_atoms_held_eV": -0.24, "r²SCAN+rVV10's_relaxation_energy_eV": 0.61, "change_in_a_larger_supercell_eV": 0.04}]}}}}, "HSE06": {"method": {"name": "HSE06 supercell at one k-point, with the atoms relaxed from where r²SCAN+rVV10 left them after a search in PBEsol, and corrected for its size, with r²SCAN+rVV10's changes of energy in a larger supercell of 96 atoms at four k-points", "program": "Our DFT code, after the semilocal runs in VASP 6.6.1, with our own scripts for the search, the relaxations and the size correction", "known_error": "As it's run here, against 18 measured levels of s and p elements on a site (13 in Si or Ge), this method was 0.08 eV off on average, or 9% of the gap (36% at worst), and mostly too high, where guessing mid-gap is 32% off. That passed our mark. The tests of the method as it's run here weren't blind: the calculation, and our rules for which values count, were refined after results on those cases had been seen, though nothing was fitted to them."}, "values": {"host_band_gap_eV": 1.42, "stable_charges": [2, 0], "transition_levels": [{"charges": "+2/0", "above_valence_band_eV": 0.71, "below_conduction_band_eV": 0.72}]}}, "DD-RSH-CAM": {"method": {"name": "DD-RSH-CAM supercell at one k-point, with the atoms relaxed from where r²SCAN+rVV10 left them after a search in PBEsol, and corrected for its size, with r²SCAN+rVV10's changes of energy in a larger supercell of 96 atoms at four k-points", "program": "Our DFT code, after the semilocal runs in VASP 6.6.1, with our own scripts for the search, the relaxations and the size correction", "known_error": "As it's run here, against 16 measured levels of s and p elements on a site (13 in Si or Ge), this method was 0.10 eV off on average, or 10% of the gap (42% at worst), and mostly too high, where guessing mid-gap is 31% off. That passed our mark. It gave no value for 2 more. The tests of the method as it's run here weren't blind: the calculation, and our rules for which values count, were refined after results on those cases had been seen, though nothing was fitted to them."}, "values": {"host_band_gap_eV": 1.47, "stable_charges": [2, 0], "transition_levels": [{"charges": "+2/0", "above_valence_band_eV": 0.71, "below_conduction_band_eV": 0.77}]}}}, "agreement": "The functionals r²SCAN+rVV10, HSE06 and DD-RSH-CAM agree that this defect can turn positive (a donor level), and that it is stable at a charge of +2 and 0. A level counts here however deep it is, and needn't dope the crystal. The one level that can be compared is (+2/0): r²SCAN+rVV10, HSE06 and DD-RSH-CAM put it 49%, 50% and 48% of the way up their gaps, and differ by 2% of the gap. These results aren't independent: the hybrids start from r²SCAN+rVV10's structures and spins, or from each other's, and try no other charge, and r²SCAN+rVV10 takes HSE06's band edges.", "formation_energy_from_the_elements_in_mid_gap": {"about": "The guest comes from its element at 0 K, and any atom that it replaces returns to its own, so no compound limits their chemical potentials. The Fermi level is in the middle of HSE06's gap, and each method has its own lowest charge there. The elements have r²SCAN's structures and magnetic orders in each method, but for weak moments and moves worth under 0.05 eV, and any change that r²SCAN found in a larger supercell is added in each. Unless it's noted otherwise, the r²SCAN and rev-vdW-DF2 values are VASP's, shifted by our DFT code's difference from it on single points in r²SCAN. The HSE06 value comes from the same code and supercells as its levels, with no dispersion forces. The rev-vdW-DF2 value comes from single points in VASP on r²SCAN's structures and spins, at each charge within 0.5 eV of the lowest in r²SCAN. HSE06's and rev-vdW-DF2's formation energies haven't been checked against measurements.", "r²SCAN+rVV10": {"program": "VASP, shifted towards our DFT code", "charge": 0, "energy_eV": 0.41}, "HSE06": {"program": "our DFT code", "charge": 0, "energy_eV": 0.72, "by_charge_with_fermi_level_at_valence_band_top_eV": {"+2": -0.7, "0": 0.72}}, "rev-vdW-DF2": {"program": "VASP, shifted towards our DFT code", "charge": 0, "energy_eV": 0.02}, "agreement": {"on_the_sign": "too near zero to tell", "spread_eV": 0.7, "spread_as_percent_of_the_mean_size": 183}}, "explaining_quantities": {"about": "These are for the first supercell, and the charges that came out stable, except those whose energy is only an estimate. Each functional relaxes from the last one's structure, and stops once it's predicted to gain under 8 meV more (16 in r²SCAN, after its first step), so distances may be a few hundredths of an Å off its own minimum, or still the last one's. One k-point can split bonds that should be equal, by as much as 6% for a soft centre in a narrow gap, and so a splitting of that size doesn't show a real distortion. A guest's move off its site may be false too. Orbitals are Kohn–Sham ones at the supercell's one k-point, which misses the band edges, and count from that functional's own valence-band top with no correction for the cell's charge, so they aren't transition levels. The nearest atoms needn't all be bonded.", "host_band_edges_on_r²SCAN+rVV10's_structure_with_the_mean_potentials_aligned": {"r²SCAN+rVV10": {"valence_band_top_eV": 0.0, "conduction_band_bottom_eV": 1.13}, "HSE06": {"valence_band_top_eV": -0.26, "conduction_band_bottom_eV": 1.17}}, "host_static_permittivity_in_r²SCAN_principal_values": [11.3, 11.3, 11.3], "r²SCAN+rVV10": {"moments_and_shares": "within VASP's atomic spheres", "nearest_atoms_of_the_replaced_atom_Å": {"Al": [2.65, 2.65, 2.65, 2.65]}, "by_charge": {"+2": {"nearest_atoms_Å": {"Al": [2.43, 2.44, 3.28, 3.3]}, "guest_off_its_site_Å": 0.4, "largest_move_of_a_host_atom_Å": 0.39, "the_cell's_moment_μB": 0, "highest_filled_orbital": {"eV": -0.61, "percent_on_the_guest": 0}, "lowest_empty_orbital": {"eV": 1.23, "percent_on_the_guest": 6}}, "0": {"nearest_atoms_Å": {"Al": [2.35, 2.35, 3.18, 3.19]}, "guest_off_its_site_Å": 1.06, "largest_move_of_a_host_atom_Å": 0.76, "the_cell's_moment_μB": 0, "highest_filled_orbital": {"eV": -0.28, "percent_on_the_guest": 7}, "lowest_empty_orbital": {"eV": 1.59, "percent_on_the_guest": 1}}}}, "HSE06": {"moments_and_shares": "Hirshfeld's and Voronoi's, in our DFT code", "nearest_atoms_of_the_replaced_atom_Å": {"Al": [2.65, 2.65, 2.65, 2.65]}, "by_charge": {"+2": {"nearest_atoms_Å": {"Al": [2.44, 2.45, 3.3, 3.32]}, "guest_off_its_site_Å": 0.4, "largest_move_of_a_host_atom_Å": 0.41, "the_cell's_moment_μB": 0, "highest_filled_orbital": {"eV": -0.65, "percent_on_the_guest": 0}, "lowest_empty_orbital": {"eV": 1.6, "percent_on_the_guest": 5}}, "0": {"nearest_atoms_Å": {"Al": [2.35, 2.35, 3.19, 3.2]}, "guest_off_its_site_Å": 1.07, "largest_move_of_a_host_atom_Å": 0.76, "the_cell's_moment_μB": 0, "highest_filled_orbital": {"eV": -0.31, "percent_on_the_guest": 4}, "lowest_empty_orbital": {"eV": 1.9, "percent_on_the_guest": 2}}}}, "DD-RSH-CAM": {"moments_and_shares": "Hirshfeld's and Voronoi's, in our DFT code", "nearest_atoms_of_the_replaced_atom_Å": {"Al": [2.65, 2.65, 2.65, 2.65]}, "by_charge": {"+2": {"no_atom_moved_in_this_functional": true, "nearest_atoms_Å": {"Al": [2.43, 2.44, 3.28, 3.3]}, "guest_off_its_site_Å": 0.4, "largest_move_of_a_host_atom_Å": 0.39, "the_cell's_moment_μB": 0, "highest_filled_orbital": {"eV": -0.65, "percent_on_the_guest": 0}, "lowest_empty_orbital": {"eV": 1.63, "percent_on_the_guest": 6}}, "0": {"nearest_atoms_Å": {"Al": [2.35, 2.35, 3.18, 3.19]}, "guest_off_its_site_Å": 1.07, "largest_move_of_a_host_atom_Å": 0.76, "the_cell's_moment_μB": 0, "highest_filled_orbital": {"eV": -0.31, "percent_on_the_guest": 4}, "lowest_empty_orbital": {"eV": 1.96, "percent_on_the_guest": 2}}}}}, "structure": {"host": {"relaxed_in": "r²SCAN+rVV10", "relaxed_by": "our DFT code", "cell": {"a": 6.035}, "sites": [["Al", "4e", 0.2401, 0.2401, 0.2401], ["Sb", "3c", 0, 0.5, 0.5], ["As", "1a", 0, 0, 0]], "starting_structure": "an ordered model of a disordered alloy, made by putting other elements into a structure from the Materials Project or the Crystallography Open Database and relaxing it with the learned potential PET-OMat"}, "defect_in_r²SCAN+rVV10": {"supercell_vectors_Å": [[-6.035, -6.035, 6.035], [-6.035, 6.035, 6.035], [-6.035, 0.0, -12.07]], "the_16_nearest_atoms_from_the_guest_by_charge_Å": {"+2": [["Al", 1.41, -1.54, -1.25], ["Al", -1.41, 1.55, -1.25], ["Al", -1.66, -1.79, 2.2], ["Al", 1.63, 1.83, 2.22], ["Sb", -3.0, -0.01, -2.63], ["Sb", 2.99, 0.03, -2.64], ["As", -0.02, -2.99, -2.64], ["As", 0.03, 3.02, -2.63], ["Sb", 2.93, -2.93, 0.43], ["Sb", -2.94, 2.96, 0.4], ["Sb", -3.01, -3.0, 0.33], ["Sb", 3.01, 3.03, 0.36], ["Sb", 2.98, -0.03, 3.44], ["Sb", -3.01, 0.06, 3.43], ["As", 0.02, -3.04, 3.46], ["Al", -1.46, -1.56, -4.11]], "0": [["Al", 1.49, -0.83, -1.62], ["Al", -1.49, -0.83, 1.62], ["Al", 0.94, 2.85, 1.04], ["Al", -0.96, 2.85, -1.06], ["As", 0.03, -2.07, 3.08], ["As", -0.03, -2.07, -3.09], ["Sb", 3.08, -2.1, 0.01], ["Sb", -3.08, -2.1, -0.02], ["Sb", 2.73, 1.18, 2.71], ["Sb", -2.73, 1.18, -2.72], ["Al", 1.46, -3.49, 1.59], ["Al", -1.46, -3.49, -1.59], ["Sb", -2.83, 1.09, 2.89], ["Sb", 2.83, 1.09, -2.9], ["Al", 1.48, -0.46, 4.4], ["Al", -1.48, -0.46, -4.41]]}}}, "notes": {"on all the methods": ["Charges from +2 to −2 were calculated, in a supercell of 48 atoms whose images lie 10.5 Å apart. There, at one mean-value k-point, away from Γ, VASP relaxed 67 defect structures with PBEsol, and then, with r²SCAN+rVV10, the best at each charge that the defect held. A relaxation stops, often at its first step in the second functional, once it is predicted to gain under 4 meV more in the first or 8 meV in the second (16 after its first step), and that gain is counted. One that runs out of steps may have up to 50 meV left. The size correction (after Kumagai and Oba) uses a static permittivity of 11.3. Of the structures in PBEsol, 40 began from random distortions, at charges of +2, +1, 0 and −1, and four of these came to no usable end. Where PBEsol left other forms near the best there, the lowest few were relaxed in r²SCAN+rVV10 too. Last, four in PBEsol began from the best structure of a nearby charge. That stage, with its finds carried to nearby charges, lowered the first supercell's own state by 0.05 eV at +2. Since the first supercell's size can decide between close structures, one more of them, at a charge of 0, was relaxed in r²SCAN+rVV10 in a larger one too. No clearly lower state came of that.", "Only the nearest neighbours are listed, so longer bonds may be left out.", "Every value leaves out spin–orbit coupling, which in r²SCAN+rVV10 narrows the host's gap by 0.18 eV (16%).", "The host was relaxed with its symmetry kept. On a coarser k-mesh that both codes took, VASP's gap with the supercell's PAW files differs from our DFT code's in HSE06 by +0.018 eV (+1.3%), and in DD-RSH-CAM by +0.088 eV (+6.0%). The conduction-band bottom is set by our DFT code's gap, so depths below it from VASP's cells would change by as much against VASP's own.", "DD-RSH-CAM's share of exact exchange comes from the electronic permittivity in r²SCAN, and wasn't made self-consistent. Fitted to the screening in the random-phase approximation on r²SCAN's bands, its inverse range is 1.16 Å⁻¹.", "The search can still miss a lower structure. In 91 settled defects of a random sample, twelve further random starting structures at each charge that they held lowered the least energy at some Fermi level by over 0.1 eV in 11, in r²SCAN's first supercell. The median of those falls was 0.4 eV (17% of the gap), and the largest 1.9 eV. Counting unstable charges too, 27 of 424 states fell by over 0.1 eV. This record's values include no such further random structures.", "At a charge of +2, the stage with random starts replaced the search's earlier state, for a gain of under 0.5 eV. That earlier state didn't go on to any larger supercell or hybrid, where it could be the lower. ", "To scale any error here, 0.1 eV is 7% of this crystal's gap in HSE06. The tests and other runs of ours that the methods' notes cite mostly used earlier builds of the programs."], "on r²SCAN+rVV10": ["Aligned by the mean electrostatic potential, HSE06's valence-band top lies 0.26 eV below r²SCAN+rVV10's, and its conduction-band bottom 0.04 eV above r²SCAN+rVV10's, whose gap is 1.13 eV with the supercell's settings. Unless it is said below, a deep level stays put while those edges move, so its depth changes by that edge's shift.", "With r²SCAN+rVV10, VASP also relaxed the states that are stable or nearly so in a larger supercell, of 96 atoms whose images lie 14.8 Å apart, and corrected them likewise. That changed their energies by −0.07 eV at +2, −0.09 eV at +1 and −0.05 eV at 0. In that cell they and the perfect crystal were last relaxed with four k-points in place of one, which by itself changed their energies by up to 0.10 eV. The results include those changes, while the structures and the relaxation that follows a capture are the first cell's. Any other charge takes the change of the nearest one that was repeated. Counting from the valence-band top, the first cell alone gave (+2/0) at 0.68 eV.", "The level (+2/0) takes more than one electron at once (negative U), and there the charge +1 lies 0.20 eV higher. No negative state was found to be stable in the gap (though the crossing (0/−1) lies only 0.41 eV inside the conduction band).", "At a charge of +2, it has 2 Al at 2.44 Å, where Sb had 4 Al at 2.65 Å (of which 2 Al are now 3.29 Å away), and lies 0.4 Å off the site. At a charge of 0, it has 2 Al at 2.35 Å, where Sb had 4 Al at 2.65 Å (of which 2 Al are now 3.19 Å away), and lies 1.1 Å off the site, and 2 Al atoms have moved 0.7 to 0.8 Å off their sites.", "At a charge of −2 it or the atoms near it can rearrange, but the best such structure that was found misses being stable by 0.76 eV where it comes nearest: it has 2 Al at 2.18 to 2.75 Å, where Sb had 4 Al at 2.65 Å (of which 2 Al are now 2.88 to 3.09 Å away), and lies 1.3 Å off the site, and one Al atom has moved 1.1 Å towards the defect's site.", "These energies put the crystal 26 meV per atom above its competing phases of other formulas, which is within the functional's error, so it is taken as level with them, which narrows the chemical potentials' range or fixes them.", "At a charge of +1 the defect can capture a hole from the valence-band top, which frees 0.90 eV. The atoms then move, by 5.3 amu^½ Å in mass-weighted distance, and give 0.57 eV to phonons, so the emission peaks at 0.33 eV. By the forces that set off that motion, the phonons' mean energy is 21 meV, and so the Huang–Rhys factor is 27. That makes the band 0.26 eV wide at half its height in the cold, and 0.42 eV at 300 K. The two states' parabolas cross 0.05 eV up, which is the classical barrier to capture without light. Any error in HSE06's gap passes into these energies. This capture is at the level (+2/+1), 0.90 eV above the valence-band top and 0.53 eV below the conduction-band bottom. That isn't among the levels above, since the state at a charge of +1 misses being stable by 0.20 eV where it comes nearest. In that state, with one unpaired electron and 58% of the atoms' spin on two Al and one Cl, it has 2 Al at 2.42 Å, where Sb had 4 Al at 2.65 Å (of which 2 Al are now 3.15 Å away), and lies 0.7 Å off the site. Stiff modes rule the phonons' mean energy, so the Huang–Rhys factor is a lower bound. By these energies so much of what the capture frees goes to phonons that it would hardly give light, so its peak and width are only for information. In our tests of an earlier version of this method in GaN, emission peaks were 0.15 to 0.9 eV too low, or 4 to 26% of its gap.", "Cl₂ is taken as no richer than at 1000 K and 1 bar, and all else is at 0 K.", "At a charge of −1, where it isn't stable, the last carriers may be the band's own, which only so small a cell holds near the defect.", "The chemical potentials rest on energies at 0 K in r²SCAN+rVV10, by our DFT code, of the elements, the host and any competing phases, each relaxed within its symmetry and searched for lower magnetic states in small cells. Those phases were picked from lists of known and predicted crystals by earlier calculations and learned potentials' estimates, so one may have been missed. Unmeasured cells that seem to be only the host with a little of the guest weren't counted."], "on HSE06": ["Our DFT code then relaxed the perfect cell and five of the defect's structures in HSE06, on the same lattice but without dispersion forces. The perfect cell's atoms moved by up to 0.01 Å, which gained 0.00 eV, and the defect's structures were given the same moves beforehand. The valence-band top and the gap of 1.42 eV are HSE06's by our DFT code for the crystal's own cell, whose atoms were relaxed likewise, but on a k-mesh and with its symmetry kept. That hardly changed the gap.", "At each structure's end our DFT code searched for a lower electronic state, with the net spin free. The atoms were held in that search, so it can miss a state that is lower only once they have moved. For the states that count it found none more than 0.03 eV lower.", "With r²SCAN+rVV10, VASP also relaxed the states that are stable or nearly so in a larger supercell, of 96 atoms whose images lie 14.8 Å apart, and corrected them likewise. That changed their energies by −0.07 eV at +2, −0.09 eV at +1 and −0.05 eV at 0. In that cell they and the perfect crystal were last relaxed with four k-points in place of one, which by itself changed their energies by up to 0.10 eV. HSE06 wasn't run in that cell, and its energies at those charges are given the same changes. Any other charge takes the change of the nearest one that was repeated.", "As the Fermi level rises through the gap, the defect's charge goes from +2 to 0. (+2/0) lies 0.71 eV above the valence-band top and 0.72 eV below the conduction-band bottom. It takes more than one electron at once (negative U), and there the charge +1 lies 0.27 eV higher. No negative state was found to be stable in the gap (though the crossing (0/−1) lies only 0.38 eV inside the conduction band).", "Counting from the valence-band top, the study from r²SCAN+rVV10's energies, in the same gap, has (+2/0) at 0.69 eV.", "At a charge of +2, it has 2 Al at 2.45 Å, where Sb had 4 Al at 2.65 Å (of which 2 Al are now 3.31 Å away), and lies 0.4 Å off the site. At a charge of 0, it has 2 Al at 2.35 Å, where Sb had 4 Al at 2.65 Å (of which 2 Al are now 3.20 Å away), and lies 1.1 Å off the site, and 2 Al atoms have moved 0.7 to 0.8 Å off their sites.", "At a charge of −2 it can rearrange, but the best such structure that was found misses being stable by 0.67 eV where it comes nearest: it has 2 Al at 2.18 to 2.76 Å, where Sb had 4 Al at 2.65 Å (of which 2 Al are now 2.90 to 3.09 Å away), and lies 1.3 Å off the site, and one Al atom has moved 1.1 Å towards the defect's site.", "The defect's own relaxation in HSE06 gained 0.00 eV at +2, 0.01 eV at +1, 0.00 eV at 0, 0.01 eV at −1 and 0.01 eV at −2.", "The following capture's numbers are only for information, and aren't settled, since one of its two states isn't counted as stable. At a charge of +1 the defect can capture a hole from the valence-band top, which frees 0.98 eV. The atoms then move, by 5.3 amu^½ Å in mass-weighted distance, and give 0.61 eV to phonons, so the emission peaks at 0.36 eV. Of that relaxation, 0.02 eV is the correction for the cell's size, mostly for the ions' polarisation beyond it. The motion and its forces are only those within the cell. By the forces that set off that motion, the phonons' mean energy is 22 meV, and so the Huang–Rhys factor is 28. That makes the band 0.27 eV wide at half its height in the cold, and 0.43 eV at 300 K. The two states' parabolas cross 0.05 eV up, which is the classical barrier to capture without light. Any error in HSE06's gap passes into these energies. This capture is at the level (+2/+1), 0.98 eV above the valence-band top and 0.45 eV below the conduction-band bottom. That isn't among the levels above, since the state at a charge of +1 misses being stable by 0.27 eV where it comes nearest. In that state, with one unpaired electron and 48% of the atoms' spin on two Al, it has 2 Al at 2.41 Å, where Sb had 4 Al at 2.65 Å (of which 2 Al are now 3.17 Å away), and lies 0.7 Å off the site."], "on DD-RSH-CAM": ["Our DFT code then relaxed the perfect cell and five of the defect's structures in DD-RSH-CAM, on the same lattice but without dispersion forces. The perfect cell's atoms hardly moved. The valence-band top and the gap of 1.47 eV are DD-RSH-CAM's by our DFT code for the crystal's own cell, whose atoms were relaxed likewise, but on a k-mesh and with its symmetry kept. That hardly changed the gap. DD-RSH-CAM's share of exact exchange falls from 100% at short range to 10% at long range, which is the inverse of the crystal's electronic permittivity, and is half way between at 0.4 Å.", "At each structure's end our DFT code searched for a lower electronic state, with the net spin free. The atoms were held in that search, so it can miss a state that is lower only once they have moved. For the states that count it found none more than 0.03 eV lower.", "With r²SCAN+rVV10, VASP also relaxed the states that are stable or nearly so in a larger supercell, of 96 atoms whose images lie 14.8 Å apart, and corrected them likewise. That changed their energies by −0.07 eV at +2, −0.09 eV at +1 and −0.05 eV at 0. In that cell they and the perfect crystal were last relaxed with four k-points in place of one, which by itself changed their energies by up to 0.10 eV. DD-RSH-CAM wasn't run in that cell, and its energies at those charges are given the same changes. Any other charge takes the change of the nearest one that was repeated.", "As the Fermi level rises through the gap, the defect's charge goes from +2 to 0. (+2/0) lies 0.71 eV above the valence-band top and 0.77 eV below the conduction-band bottom. It takes more than one electron at once (negative U), and there the charge +1 lies 0.26 eV higher. No negative state was found to be stable in the gap (though the crossing (0/−1) lies only 0.32 eV inside the conduction band).", "Counting from the valence-band top, the study from r²SCAN+rVV10's energies, in HSE06's gap of 1.4 eV, has (+2/0) at 0.69 eV. That puts (+2/0) 0.73 eV below HSE06's conduction-band bottom.", "At a charge of +2, it has 2 Al at 2.44 Å, where Sb had 4 Al at 2.65 Å (of which 2 Al are now 3.29 Å away), and lies 0.4 Å off the site. At a charge of 0, it has 2 Al at 2.35 Å, where Sb had 4 Al at 2.65 Å (of which 2 Al are now 3.19 Å away), and lies 1.1 Å off the site, and 2 Al atoms have moved 0.7 to 0.8 Å off their sites.", "At a charge of −2 it can rearrange, but the best such structure that was found misses being stable by 0.60 eV where it comes nearest: it has 2 Al at 2.18 to 2.76 Å, where Sb had 4 Al at 2.65 Å (of which 2 Al are now 2.89 to 3.09 Å away), and lies 1.3 Å off the site, and one Al atom has moved 1.1 Å towards the defect's site.", "The defect's own relaxation in DD-RSH-CAM gained 0.00 eV at +2, 0.01 eV at +1, 0.00 eV at 0, 0.00 eV at −1 and 0.01 eV at −2.", "The following capture's numbers are only for information, and aren't settled, since one of its two states isn't counted as stable. At a charge of +1 the defect can capture a hole from the valence-band top, which frees 0.97 eV. The atoms then move, by 5.3 amu^½ Å in mass-weighted distance, and give 0.58 eV to phonons, so the emission peaks at 0.39 eV. By the forces that set off that motion, the phonons' mean energy is 22 meV, and so the Huang–Rhys factor is 27. That makes the band 0.26 eV wide at half its height in the cold, and 0.42 eV at 300 K. The two states' parabolas cross 0.07 eV up, which is the classical barrier to capture without light. Any error in DD-RSH-CAM's gap passes into these energies. This capture is at the level (+2/+1), 0.97 eV above the valence-band top and 0.50 eV below the conduction-band bottom. That isn't among the levels above, since the state at a charge of +1 misses being stable by 0.26 eV where it comes nearest. In that state, with one unpaired electron and 47% of the atoms' spin on two Al, it has 2 Al at 2.41 Å, where Sb had 4 Al at 2.65 Å (of which 2 Al are now 3.16 Å away), and lies 0.7 Å off the site."]}, "run_times": ["HSE06 single point, with a search for lower states, in our DFT code, 2 runs (48 atoms): 163 to 426 s each on 8 vCPUs (Intel Xeon).", "HSE06 relaxation, with a search for lower states, in our DFT code, 7 runs (48 atoms): 171 to 1,328 s each on 8 vCPUs (AMD EPYC, Intel Xeon).", "HSE06 band edges of the host in our DFT code, 2 runs (8 atoms): 25 to 30 s each on 16 vCPUs (Intel Xeon).", "HSE06 relaxation of the host's own cell in our DFT code (8 atoms): 12 s on 8 vCPUs (Intel Xeon).", "DD-RSH-CAM single point, with a search for lower states, in our DFT code, 2 runs (48 atoms): 321 to 364 s each on 8 vCPUs (Intel Xeon).", "DD-RSH-CAM relaxation, with a search for lower states, in our DFT code, 7 runs (48 atoms): 224 to 865 s each on 8 vCPUs (AMD EPYC, Intel Xeon).", "DD-RSH-CAM band edges of the host in our DFT code, 2 runs (8 atoms): 16 to 66 s each on 16 vCPUs (AMD EPYC, Intel Xeon).", "DD-RSH-CAM relaxation of the host's own cell in our DFT code (8 atoms): 22 s on 8 vCPUs (Intel Xeon).", "HSE06 single point of a reference in our DFT code, 2 runs (2 atoms): 5 to 23 s each on 8 vCPUs (AMD EPYC).", "r²SCAN+rVV10 single point, with a search for lower states, in our DFT code, 3 runs (48 atoms): 57 to 94 s each on 8 vCPUs (Intel Xeon).", "r²SCAN+rVV10 single point of a reference in our DFT code, 2 runs (2 atoms): 3 to 18 s each on 8 vCPUs (AMD EPYC, Intel Xeon).", "G₀W₀ of the host in our DFT code (8 atoms): 25 s on 16 vCPUs (Intel Xeon).", "G₀W₀ of a doped supercell in our DFT code, 2 runs (48 atoms): 50 to 130 s each on 16 vCPUs (AMD EPYC, Intel Xeon)."]}